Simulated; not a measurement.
{"formula": "Na2MgGeS4", "space_group": "I-4", "property": "electric field gradients and quadrupole couplings", "method": {"name": "r²SCAN", "program": "dft", "known_error": "In our tests on 74 crystals, 83 quadrupole couplings of various elements lay typically 10% from the measured ones, and within 25% four times in five, though small ones can be far off."}, "notes": ["The gradients are for atoms at rest. Vzz is the tensor's principal value of largest size. A coupling is the size of eQVzz/h, for the isotope's tabulated quadrupole moment Q (Stone, IAEA, INDC(NDS)-0833, 2021). A site's number counts its element's sites in the structure's order.", "The remaining notes are on the crystal's structure and ground state.", "The gap in r²SCAN is typically 20 to 30% too narrow, by our tests."], "values": {"sites": {"Na1": {"Vzz_1e21_V_per_m2": 1.08, "asymmetry": 0.0, "Vzz_axis": "along c", "isotope": "23Na", "quadrupole_coupling_size_MHz": 2.73, "highest_NQR_line_MHz": 1.36}, "Na2": {"Vzz_1e21_V_per_m2": 0.94, "asymmetry": 0.0, "Vzz_axis": "along c", "isotope": "23Na", "quadrupole_coupling_size_MHz": 2.37, "highest_NQR_line_MHz": 1.18}, "Mg": {"Vzz_1e21_V_per_m2": 1.17, "asymmetry": 0.0, "isotope": "25Mg", "quadrupole_coupling_size_MHz": 5.64, "highest_NQR_line_MHz": 1.69}, "Ge": {"Vzz_1e21_V_per_m2": 2.32, "asymmetry": 0.0, "isotope": "73Ge", "quadrupole_coupling_size_MHz": 11.0, "highest_NQR_line_MHz": 1.83}, "S": {"Vzz_1e21_V_per_m2": 14.6, "asymmetry": 0.12, "isotope": "33S", "quadrupole_coupling_size_MHz": 24.5, "highest_NQR_line_MHz": 12.3}}}, "structure": {"cell": {"a": 6.444, "c": 9.162}, "sites": [["Na", "2a", 0, 0, 0], ["Na", "2c", 0, 0.5, 0.25], ["Mg", "2b", 0, 0, 0.5], ["Ge", "2d", 0, 0.5, 0.75], ["S", "8g", 0.1895, 0.2762, 0.6227]], "relaxed_in": "r²SCAN", "starting_structure": "a calculated one from the Open Quantum Materials Database"}, "ground_state": {"method": "r²SCAN", "program": "dft", "energy_above_hull_meV_per_atom": 19, "magnetic_order": "none"}, "run_times": {"this_property": ["r²SCAN single point with electric field gradients (8 atoms, 6×6×6 k-mesh): 10 s on 4 vCPUs (Intel Xeon)."]}}